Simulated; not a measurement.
{"formula": "BiSc2NpO8", "space_group": "Cmmm", "property": "magnetic ordering temperature, exchange couplings and magnons", "method": {"name": "r²SCAN fit to collinear orders' energies, with a classical Monte Carlo", "program": "The DFT code and UppASD 6.0.2", "known_error": "Our tests had too few crystals with such spins to give its error."}, "notes": ["The couplings are from the energies of collinear orders, with the relaxed crystal held. 10 runs were made, in cells of up to 24 atoms. The k-meshes have 54 to 72 points.", "The Curie–Weiss temperature is much rougher than an ordering temperature, and can have the wrong sign where couplings compete.", "With the same couplings, quantum spins S would have mean-field and Curie–Weiss temperatures (S + 1)/S times as large as these classical ones.", "The remaining notes are on the crystal's structure and ground state.", "A partly filled 5f shell has several states in r²SCAN, and a calculation can end in one that is up to 0.1 eV per atom above the lowest, with another gap and another ranking of the magnetic orders.", "The ground state's moments on neptunium are the spins alone, without the orbital moments that spin–orbit coupling brings. The real moments on neptunium, and their order, may be quite different, or they may vanish.", "r²SCAN puts the filled 5f levels of neptunium too high and the empty ones too low, so the real gap may be much wider than r²SCAN's, as it was by 1.5 to 2 eV in our tests of three dioxides.", "r²SCAN can choose the wrong magnetic order, or give one to a crystal that really has none."], "caution": "Some of these results are doubtful; see the notes after them.", "structure": {"cell": {"a": 6.953, "b": 6.78, "c": 6.783}, "sites": [["Bi", "2a", 0, 0, 0], ["Sc", "4l", 0, 0.5, 0.2494], ["Np", "2d", 0, 0, 0.5], ["O", "4i", 0, 0.3182, 0], ["O", "4j", 0, 0.3002, 0.5], ["O", "8o", 0.1972, 0, 0.2672]], "relaxed_in": "r²SCAN", "starting_structure": "a calculated one from the Alexandria database"}, "values": {"neel_temperature_K": null}, "ground_state": {"method": "r²SCAN", "program": "dft", "energy_above_hull_meV_per_atom": 77, "magnetic_order": "antiferromagnetic"}, "notes_on_the_results": {"notes": ["The fit is too poor for any of the figures below to be given as a value. Such a misfit comes from couplings of more than two spins, from orbitals that are filled differently in different orders, or from longer couplings than could be fitted.", "They are fitted to E = −Σ J e·e over pairs of unit vectors, so a positive J favours parallel spins. There are 4 couplings, out to 8.3 Å, which take in those of longer bonds. Of the couplings, 3 are too small to tell from none, and taken as none. The fit has no separate term for one bond within that reach, at 6.95 Å, so its coupling is either missing or taken in by others. The fit misses the energies by 4.9 meV per spin, where those energies span 22 meV per spin. The spins are Np 1.0 μB, by the orders' net moments. Spin–orbit coupling is left out, and the functional describes the f moments of Np badly, so what follows may be far from the truth.", "The chief couplings in meV, each with the first atom's number of such neighbours and how their spins lie: Np–Np −6.09 (2 at 6.78 Å, opposed).", "All of one atom's couplings add up to: Np +12.2 meV. In such a sum each counts as positive where it favours this order. In the model, parallel spins lie 12 meV per spin above this order, with the structure held.", "In the model this order is stable against every small turn, so no spiral, canting or other order lies lower.", "In a classical Monte Carlo (UppASD) it orders at 1.6 K, against 47 K in mean field. Its couplings of over a twentieth of the strongest join the spins only into chains. The Monte Carlo's figure then rests on what little holds the order together, and on the shape of the sample that was simulated, so it isn't given as a value. Whether and where the real crystal orders would also depend on quantum fluctuations and on the anisotropy, which is left out. The Curie–Weiss temperature is −47 K for these classical spins.", "Magnons, by UppASD's linear spin-wave theory without anisotropy: their band is 24 meV wide, and long waves travel at 25 km/s in the fastest direction. The long waves' speed in the slowest direction couldn't be settled."]}, "run_times": {"this_property": ["r²SCAN single point, 8 runs (24 atoms, spin-polarised): from 16 s (60 k-points) to 41 s (72 k-points) on 16 vCPUs (Intel Xeon), summing to 3.5 min.", "r²SCAN single point, 2 runs (24 atoms, 54 k-points, spin-polarised): 72 s to 1.7 min each on 4 vCPUs (Intel Xeon).", "UppASD, classical Heisenberg Monte Carlo temperature scan with the model's ground state and spin waves (2 spins and 2 couplings per cell, supercells of some thousands of spins): 17 s on 16 vCPUs (AMD EPYC).", "Together these used 73 vCPU-minutes."]}}